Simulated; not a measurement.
{"formula": "CaF2", "space_group": "Fm-3m", "property": "a dopant's or impurity's charge states, levels and formation energy", "of": {"defect": "interstitial W"}, "series": ["Guests between the atoms in CaF2 (Fm-3m)", "W between the atoms in different crystals"], "results": {"r²SCAN": {"method": {"name": "r²SCAN supercell at one k-point, searched from several starting structures in PBEsol, with more supplied afterwards, corrected for its size, and set against HSE06's band edges, with the energies of the states that are stable or nearly so from a larger supercell of 117 atoms", "program": "VASP 6.6.1 for the supercells and the alignment of the band edges, and our DFT code for the host's permittivities, gap in HSE06 and competing phases, with our own scripts for the search, the relaxations and the size correction", "known_error": "As it's run here, against 10 measured levels of interstitials (all in Si or Ge), this method was 0.08 eV off on average, or 7% of the gap (18% at worst), where guessing mid-gap is 27% off. Any that it didn't find in the gap (2) count as at its edge. That passed our mark. As it's run here, against 33 measured levels of 4d and 5d metals on a site (21 in Si or Ge), this method was 0.18 eV off on average, or 14% of the gap (35% at worst), and mostly too high, where guessing mid-gap is 26% off. Any that it didn't find in the gap (5) count as at its edge. That passed our mark. The tests of the method as it's run here weren't blind: the calculation, and our rules for which values count, were refined after results on those cases had been seen, though nothing was fitted to them. Formation energies were checked only for 8 interstitial 3d metals in Si, and were 0.43 eV (16%) from measured ones on average, and mostly too low.", "formation_energies": "They are VASP's, all lowered by 0.14 eV, which is our DFT code's difference from it on single points at a charge of +2, each with its own elements. That is because VASP's PAW files here are lighter. At a charge of +5 the shifted energy still lies about 0.66 eV above our DFT code's."}, "values": {"host_band_gap_in_HSE06_eV": 9.44, "stable_charges": [5, 4, 3, 2, 1, 0], "further_charges_may_be_stable": true, "transition_levels": [{"charges": "+5/+4", "above_valence_band_eV": 2.38, "below_conduction_band_eV": 7.07}, {"charges": "+4/+3", "above_valence_band_eV": 3.59, "below_conduction_band_eV": 5.85}, {"charges": "+3/+2", "above_valence_band_eV": 4.45, "below_conduction_band_eV": 4.99}, {"charges": "+2/+1", "above_valence_band_eV": 6.91, "below_conduction_band_eV": 2.54}, {"charges": "+1/0", "above_valence_band_eV": 7.64, "below_conduction_band_eV": 1.81}], "formation_energy_with_fermi_level_at_valence_band_top_eV": {"+6": -13.59, "+5": -13.72, "+4": -11.35, "+3": -7.75, "+2": -3.3, "+1": 3.6, "0": 11.24}, "formation_energy_with_fermi_level_in_mid_gap_eV": 6.14, "growth_for_these_energies": {"favours_the_defect": "most", "chemical_potentials_from_elements_at_0_K_eV": {"W": 0.0}, "in_equilibrium_with": ["elemental W"]}, "unpaired_electrons": {"+5": 1, "+4": 2, "+3": 1, "+2": 0, "+1": 3, "0": 0}, "capture_of_a_carrier": {"charge_before": 3, "captures": "electron", "zero_phonon_line_eV": 4.99, "relaxation_energy_eV": 1.34, "mean_phonon_energy_meV": 55, "huang_rhys_factor": 24.5, "classical_barrier_to_nonradiative_capture_eV": 2.48, "emission_peak_if_radiative_eV": 3.65, "emission_width_at_300_K_eV": 0.72}}, "bader_charges": {"method": "Bader's partition of r²SCAN's density in our DFT code, on VASP's structures and spins, in units of e. They are usually much smaller than formal charges.", "by_the_cell's_charge": {"+5": {"guest": 3.14, "nearest_neighbours": [{"element": "F", "count": 8, "mean_charge": -0.72, "in_the_perfect_crystal": -0.85}]}, "+4": {"guest": 2.7, "nearest_neighbours": [{"element": "F", "count": 8, "mean_charge": -0.76, "in_the_perfect_crystal": -0.85}]}, "+3": {"guest": 2.09, "nearest_neighbours": [{"element": "F", "count": 8, "mean_charge": -0.79, "in_the_perfect_crystal": -0.85}]}, "+2": {"guest": 1.57, "nearest_neighbours": [{"element": "F", "count": 8, "mean_charge": -0.81, "in_the_perfect_crystal": -0.85}]}, "+1": {"guest": 0.96, "nearest_neighbours": [{"element": "F", "count": 4, "mean_charge": -0.81, "in_the_perfect_crystal": -0.85}]}, "0": {"guest": 0.47, "nearest_neighbours": [{"element": "F", "count": 7, "mean_charge": -0.83, "in_the_perfect_crystal": -0.85}]}}}, "second_code": {"method": "Our DFT code repeated the stable states in r²SCAN as single points on VASP's structures and spins, with its own PAW files and its own energies of the elements. It then searched each for a lower electronic state, with the spin free and the atoms held. The structures, the band edges, any change in a larger supercell and any hydrogen-like estimate are taken from the first calculation, so those aren't checked.", "levels_above_valence_band": {"(+5/+4)": {"VASP_eV": 2.38, "dft_eV": 2.65, "difference_as_percent_of_the_gap": 2.8}, "(+4/+3)": {"VASP_eV": 3.59, "dft_eV": 3.8, "difference_as_percent_of_the_gap": 2.2}, "(+3/+2)": {"VASP_eV": 4.45, "dft_eV": 4.64, "difference_as_percent_of_the_gap": 2.0}, "(+2/+1)": {"VASP_eV": 6.91, "dft_eV": 6.79, "difference_as_percent_of_the_gap": -1.3}, "(+1/0)": {"VASP_eV": 7.64, "dft_eV": 7.79, "difference_as_percent_of_the_gap": 1.6}}, "formation_energy_from_the_elements_in_mid_gap": {"VASP_eV": 6.29, "dft_eV": 6.14, "difference_as_percent": -2.3}, "search_by_charge": {"+5": "It found no state more than 0.05 eV lower.", "+4": "It found no state more than 0.05 eV lower.", "+3": "It found no state more than 0.05 eV lower.", "+2": "It found no state more than 0.05 eV lower.", "+1": "It found no state more than 0.05 eV lower.", "0": "It found no state more than 0.05 eV lower."}}, "g0w0": {"method": "Our DFT code ran G₀W₀ from r²SCAN, without spin–orbit coupling, on the host's own cell, with a k-mesh of 4×4×4, and on the defect's closed shells, with the supercell's 60 sites and one k-point. A closed shell's quasiparticle gives the level with the atoms held, and our own code corrects that for the cell's size, taking its charge as a point. VASP's energy of the relaxation that follows is added where an electron leaves, and subtracted where one arrives. A level that takes several electrons at once is the mean of its steps. These levels weren't converged in the cell's size or checked against measurements, and a d or f level can depend strongly on the functional from which G₀W₀ starts.", "host's_gap_eV": 11.57, "levels": {"(+3/+2)": {"r²SCAN's_level_as_percent_of_HSE06's_gap": 47, "G₀W₀'s_level_above_its_valence_band_eV": 6.12, "as_percent_of_its_gap": 53, "steps": [{"from_charge": 2, "to_charge": 3, "G₀W₀'s_level_with_the_atoms_held_eV": 4.71, "r²SCAN's_relaxation_energy_in_the_first_supercell_eV": 1.3, "change_in_a_larger_supercell_eV": 0.11}]}}}}, "HSE06": {"method": {"name": "HSE06 supercell at one k-point, with the atoms relaxed from where r²SCAN left them after a search in PBEsol, and from the structures that were supplied afterwards, and corrected for its size, with r²SCAN's changes of energy in a larger supercell of 117 atoms", "program": "Our DFT code, after the semilocal runs in VASP 6.6.1, with our own scripts for the search, the relaxations and the size correction", "known_error": "As it's run here, against 9 measured levels of interstitials (all in Si or Ge), this method was 0.13 eV off on average, or 12% of the gap (28% at worst), where guessing mid-gap is 26% off. Any that it didn't find in the gap (2) count as at its edge. That missed our pass mark, since it lacked over a fifth of the levels. It gave no value for 1 more. As it's run here, against 33 measured levels of 4d and 5d metals on a site (21 in Si or Ge), this method was 0.12 eV off on average, or 10% of the gap (32% at worst), and mostly too high, where guessing mid-gap is 26% off. Any that it didn't find in the gap (6) count as at its edge. That passed our mark. The tests of the method as it's run here weren't blind: the calculation, and our rules for which values count, were refined after results on those cases had been seen, though nothing was fitted to them."}, "values": {"host_band_gap_eV": 9.44, "stable_charges": [6, 5, 4, 3, 2, 1, 0], "further_charges_may_be_stable": true, "transition_levels": [{"charges": "+6/+5", "above_valence_band_eV": 0.08, "below_conduction_band_eV": 9.37}, {"charges": "+5/+4", "above_valence_band_eV": 2.68, "below_conduction_band_eV": 6.76}, {"charges": "+4/+3", "above_valence_band_eV": 3.81, "below_conduction_band_eV": 5.64}, {"charges": "+3/+2", "above_valence_band_eV": 4.74, "below_conduction_band_eV": 4.71}, {"charges": "+2/+1", "above_valence_band_eV": 7.0, "below_conduction_band_eV": 2.44}, {"charges": "+1/0", "above_valence_band_eV": 8.03, "below_conduction_band_eV": 1.42}]}}, "DD-RSH-CAM": {"method": {"name": "DD-RSH-CAM supercell at one k-point, with the atoms relaxed from where r²SCAN left them after a search in PBEsol, and from the structures that were supplied afterwards, and corrected for its size, with r²SCAN's changes of energy in a larger supercell of 117 atoms", "program": "Our DFT code, after the semilocal runs in VASP 6.6.1, with our own scripts for the search, the relaxations and the size correction", "known_error": "As it's run here, against 9 measured levels of interstitials (all in Si or Ge), this method was 0.23 eV off on average, or 20% of the gap (54% at worst), and mostly too high, where guessing mid-gap is 26% off. Any that it didn't find in the gap (2) count as at its edge. That missed our pass mark, since it lacked over a fifth of the levels. It gave no value for 1 more. As it's run here, against 31 measured levels of 4d and 5d metals on a site (21 in Si or Ge), this method was 0.17 eV off on average, or 13% of the gap (32% at worst), and mostly too high, where guessing mid-gap is 25% off. Any that it didn't find in the gap (6) count as at its edge. That passed our mark. It gave no value for 2 more. The tests of the method as it's run here weren't blind: the calculation, and our rules for which values count, were refined after results on those cases had been seen, though nothing was fitted to them."}, "values": {"host_band_gap_eV": 13.34, "stable_charges": [6, 5, 4, 3, 2, 1, 0], "further_charges_may_be_stable": true, "transition_levels": [{"charges": "+6/+5", "above_valence_band_eV": 2.34, "below_conduction_band_eV": 11.0}, {"charges": "+5/+4", "above_valence_band_eV": 5.15, "below_conduction_band_eV": 8.19}, {"charges": "+4/+3", "above_valence_band_eV": 6.56, "below_conduction_band_eV": 6.79}, {"charges": "+3/+2", "above_valence_band_eV": 7.78, "below_conduction_band_eV": 5.57}, {"charges": "+2/+1", "above_valence_band_eV": 9.67, "below_conduction_band_eV": 3.67}, {"charges": "+1/0", "above_valence_band_eV": 11.42, "below_conduction_band_eV": 1.92}], "capture_of_a_carrier": {"charge_before": 4, "captures": "electron", "zero_phonon_line_eV": 6.79, "relaxation_energy_eV": 2.37, "mean_phonon_energy_meV": null, "huang_rhys_factor": null, "classical_barrier_to_nonradiative_capture_eV": null, "emission_peak_if_radiative_eV": 4.41, "emission_width_at_300_K_eV": null}}}}, "formation_energy_from_the_elements_in_mid_gap": {"about": "The guest comes from its element at 0 K, and any atom that it replaces returns to its own, so no compound limits their chemical potentials. The Fermi level is in the middle of HSE06's gap, and each method has its own lowest charge there. The elements have r²SCAN's structures and magnetic orders in each method, but for weak moments and moves worth under 0.05 eV, and any change that r²SCAN found in a larger supercell is added in each. Unless it's noted otherwise, the r²SCAN and rev-vdW-DF2 values are VASP's, shifted by our DFT code's difference from it on single points in r²SCAN. The HSE06 value comes from the same code and supercells as its levels, with no dispersion forces. The rev-vdW-DF2 value comes from single points in VASP on r²SCAN's structures and spins, at each charge within 0.5 eV of the lowest in r²SCAN. HSE06's and rev-vdW-DF2's formation energies haven't been checked against measurements. The charge in mid-gap is +2 in r²SCAN, +3 in HSE06, +2 in rev-vdW-DF2. HSE06's value rests on elemental W, and a hybrid is poorly suited to a metal with partly filled d bands.", "r²SCAN": {"program": "VASP, shifted towards our DFT code", "charge": 2, "energy_eV": 6.14}, "HSE06": {"program": "our DFT code", "charge": 3, "energy_eV": 6.16, "by_charge_with_fermi_level_at_valence_band_top_eV": {"+6": -14.57, "+5": -14.5, "+4": -11.81, "+3": -8.01, "+2": -3.27, "+1": 3.73, "0": 11.76}}, "rev-vdW-DF2": {"program": "VASP, shifted towards our DFT code", "charge": 2, "energy_eV": 6.5}, "agreement": {"on_the_sign": "they agree", "spread_eV": 0.36, "spread_as_percent_of_the_mean_size": 6}}, "explaining_quantities": {"about": "These are for the first supercell, and the charges that came out stable, except those whose energy is only an estimate. Each functional relaxes from the last one's structure, and stops once it's predicted to gain under 8 meV more (16 in r²SCAN, after its first step), so distances may be a few hundredths of an Å off its own minimum, or still the last one's. One k-point can split bonds that should be equal, by as much as 6% for a soft centre in a narrow gap, and so a splitting of that size doesn't show a real distortion. A guest's move off its site may be false too. Orbitals are Kohn–Sham ones at the supercell's one k-point, which misses the band edges, and count from that functional's own valence-band top with no correction for the cell's charge, so they aren't transition levels. The nearest atoms needn't all be bonded.", "host_band_edges_on_r²SCAN's_structure_with_the_mean_potentials_aligned": {"r²SCAN": {"valence_band_top_eV": 0.0, "conduction_band_bottom_eV": 8.04}, "HSE06": {"valence_band_top_eV": -1.04, "conduction_band_bottom_eV": 8.41}}, "host_static_permittivity_in_r²SCAN_principal_values": [7.2, 7.2, 7.2], "r²SCAN": {"moments_and_shares": "within VASP's atomic spheres", "by_charge": {"+5": {"nearest_atoms_Å": {"F": [1.96, 1.97, 1.97, 1.97, 2.01, 2.02, 2.03, 2.03]}, "largest_move_of_a_host_atom_Å": 2.55, "the_cell's_moment_μB": 1, "moment_on_the_guest_μB": 0.86, "highest_filled_orbital": {"eV": 2.04, "percent_on_the_guest": 77}, "lowest_empty_orbital": {"eV": 4.08, "percent_on_the_guest": 82}}, "+4": {"nearest_atoms_Å": {"F": [2.03, 2.04, 2.04, 2.04, 2.15, 2.15, 2.16, 2.16]}, "largest_move_of_a_host_atom_Å": 2.71, "the_cell's_moment_μB": 2, "moment_on_the_guest_μB": 1.78, "highest_filled_orbital": {"eV": 2.78, "percent_on_the_guest": 84}, "lowest_empty_orbital": {"eV": 5.03, "percent_on_the_guest": 84}}, "+3": {"nearest_atoms_Å": {"F": [2.13, 2.13, 2.13, 2.13, 2.13, 2.13, 2.13, 2.13]}, "largest_move_of_a_host_atom_Å": 0.32, "the_cell's_moment_μB": 1, "moment_on_the_guest_μB": 0.86, "highest_filled_orbital": {"eV": 3.94, "percent_on_the_guest": 85}, "lowest_empty_orbital": {"eV": 4.62, "percent_on_the_guest": 84}}, "+2": {"nearest_atoms_Å": {"F": [2.2, 2.2, 2.2, 2.2, 2.2, 2.2, 2.2, 2.2]}, "largest_move_of_a_host_atom_Å": 0.22, "the_cell's_moment_μB": 0, "highest_filled_orbital": {"eV": 4.54, "percent_on_the_guest": 84}, "lowest_empty_orbital": {"eV": 7.74, "percent_on_the_guest": 82}}, "+1": {"nearest_atoms_Å": {"F": [2.05, 2.05, 2.05, 2.05]}, "largest_move_of_a_host_atom_Å": 1.47, "the_cell's_moment_μB": 3, "moment_on_the_guest_μB": 2.49, "highest_filled_orbital": {"eV": 4.86, "percent_on_the_guest": 84}, "lowest_empty_orbital": {"eV": 7.08, "percent_on_the_guest": 79}}, "0": {"nearest_atoms_Å": {"F": [2.24, 2.24, 2.24, 2.24, 2.24, 2.24, 2.61]}, "largest_move_of_a_host_atom_Å": 2.11, "the_cell's_moment_μB": 0, "highest_filled_orbital": {"eV": 5.7, "percent_on_the_guest": 72}, "lowest_empty_orbital": {"eV": 8.16, "percent_on_the_guest": 46}}}}, "HSE06": {"moments_and_shares": "Hirshfeld's and Voronoi's, in our DFT code", "by_charge": {"+6": {"nearest_atoms_Å": {"F": [1.9, 1.9, 1.9, 1.9, 1.95, 1.96, 1.98, 1.98]}, "largest_move_of_a_host_atom_Å": 2.65, "the_cell's_moment_μB": 0, "highest_filled_orbital": {"eV": -0.21, "percent_on_the_guest": 0}, "lowest_empty_orbital": {"eV": 3.67, "percent_on_the_guest": 62}}, "+5": {"nearest_atoms_Å": {"F": [1.96, 1.96, 1.96, 1.96, 2.0, 2.01, 2.02, 2.02]}, "largest_move_of_a_host_atom_Å": 2.57, "the_cell's_moment_μB": 1, "moment_on_the_guest_μB": 0.77, "highest_filled_orbital": {"eV": 2.56, "percent_on_the_guest": 62}, "lowest_empty_orbital": {"eV": 6.0, "percent_on_the_guest": 64}}, "+4": {"nearest_atoms_Å": {"F": [2.03, 2.03, 2.03, 2.03, 2.14, 2.14, 2.15, 2.15]}, "largest_move_of_a_host_atom_Å": 2.71, "the_cell's_moment_μB": 2, "moment_on_the_guest_μB": 1.62, "highest_filled_orbital": {"eV": 3.3, "percent_on_the_guest": 70}, "lowest_empty_orbital": {"eV": 6.97, "percent_on_the_guest": 65}}, "+3": {"nearest_atoms_Å": {"F": [2.12, 2.12, 2.12, 2.12, 2.12, 2.12, 2.12, 2.12]}, "largest_move_of_a_host_atom_Å": 0.33, "the_cell's_moment_μB": 1, "moment_on_the_guest_μB": 0.77, "highest_filled_orbital": {"eV": 4.54, "percent_on_the_guest": 66}, "lowest_empty_orbital": {"eV": 6.61, "percent_on_the_guest": 63}}, "+2": {"nearest_atoms_Å": {"F": [2.19, 2.19, 2.19, 2.19, 2.19, 2.19, 2.19, 2.19]}, "largest_move_of_a_host_atom_Å": 0.23, "the_cell's_moment_μB": 0, "highest_filled_orbital": {"eV": 5.34, "percent_on_the_guest": 66}, "lowest_empty_orbital": {"eV": 9.76, "percent_on_the_guest": 4}}, "+1": {"nearest_atoms_Å": {"F": [2.05, 2.05, 2.05, 2.05]}, "largest_move_of_a_host_atom_Å": 1.44, "the_cell's_moment_μB": 3, "moment_on_the_guest_μB": 2.37, "highest_filled_orbital": {"eV": 5.7, "percent_on_the_guest": 59}, "lowest_empty_orbital": {"eV": 8.79, "percent_on_the_guest": 57}}, "0": {"nearest_atoms_Å": {"F": [2.24, 2.24, 2.25, 2.25, 2.25, 2.25, 2.62]}, "largest_move_of_a_host_atom_Å": 2.12, "the_cell's_moment_μB": 0, "highest_filled_orbital": {"eV": 6.5, "percent_on_the_guest": 46}, "lowest_empty_orbital": {"eV": 9.62, "percent_on_the_guest": 20}}}}, "DD-RSH-CAM": {"moments_and_shares": "Hirshfeld's and Voronoi's, in our DFT code", "by_charge": {"+6": {"nearest_atoms_Å": {"F": [1.87, 1.87, 1.88, 1.88, 1.93, 1.93, 1.94, 1.94]}, "largest_move_of_a_host_atom_Å": 2.66, "the_cell's_moment_μB": 0, "highest_filled_orbital": {"eV": -0.21, "percent_on_the_guest": 0}, "lowest_empty_orbital": {"eV": 7.77, "percent_on_the_guest": 63}}, "+5": {"nearest_atoms_Å": {"F": [1.93, 1.94, 1.94, 1.94, 1.97, 1.98, 1.99, 1.99]}, "largest_move_of_a_host_atom_Å": 2.58, "the_cell's_moment_μB": 1, "moment_on_the_guest_μB": 0.79, "highest_filled_orbital": {"eV": 3.08, "percent_on_the_guest": 64}, "lowest_empty_orbital": {"eV": 10.44, "percent_on_the_guest": 63}}, "+4": {"nearest_atoms_Å": {"F": [2.01, 2.01, 2.01, 2.02, 2.11, 2.11, 2.12, 2.12]}, "largest_move_of_a_host_atom_Å": 2.7, "the_cell's_moment_μB": 2, "moment_on_the_guest_μB": 1.65, "highest_filled_orbital": {"eV": 3.8, "percent_on_the_guest": 70}, "lowest_empty_orbital": {"eV": 11.5, "percent_on_the_guest": 64}}, "+3": {"nearest_atoms_Å": {"F": [2.1, 2.1, 2.1, 2.1, 2.1, 2.1, 2.1, 2.1]}, "largest_move_of_a_host_atom_Å": 0.33, "the_cell's_moment_μB": 1, "moment_on_the_guest_μB": 0.79, "highest_filled_orbital": {"eV": 5.79, "percent_on_the_guest": 68}, "lowest_empty_orbital": {"eV": 11.22, "percent_on_the_guest": 61}}, "+2": {"nearest_atoms_Å": {"F": [2.18, 2.18, 2.18, 2.18, 2.18, 2.18, 2.18, 2.19]}, "largest_move_of_a_host_atom_Å": 0.22, "the_cell's_moment_μB": 0, "highest_filled_orbital": {"eV": 6.47, "percent_on_the_guest": 69}, "lowest_empty_orbital": {"eV": 13.69, "percent_on_the_guest": 2}}, "+1": {"nearest_atoms_Å": {"F": [2.04, 2.04, 2.04, 2.04]}, "largest_move_of_a_host_atom_Å": 1.47, "the_cell's_moment_μB": 3, "moment_on_the_guest_μB": 2.45, "highest_filled_orbital": {"eV": 7.57, "percent_on_the_guest": 60}, "lowest_empty_orbital": {"eV": 13.39, "percent_on_the_guest": 18}}, "0": {"nearest_atoms_Å": {"F": [2.22, 2.23, 2.23, 2.27, 2.27, 2.27, 2.56]}, "largest_move_of_a_host_atom_Å": 2.15, "the_cell's_moment_μB": 0, "highest_filled_orbital": {"eV": 8.38, "percent_on_the_guest": 44}, "lowest_empty_orbital": {"eV": 13.68, "percent_on_the_guest": 17}}}}}, "structure": {"host": {"relaxed_in": "r²SCAN", "relaxed_by": "our DFT code", "cell": {"a": 5.438}, "sites": [["Ca", "4a", 0, 0, 0], ["F", "8c", 0.25, 0.25, 0.25]], "starting_structure": "a measured one from the Crystallography Open Database"}, "defect_in_r²SCAN": {"supercell_vectors_Å": [[-2.719, 5.438, 8.157], [8.157, 5.438, 2.719], [-8.157, 5.438, -2.719]], "the_16_nearest_atoms_from_the_guest_by_charge_Å": {"+5": [["F", 1.24, -1.2, -0.94], ["F", 1.21, 1.24, -0.94], ["F", -1.2, 1.2, -1.0], ["F", -1.17, -1.22, -1.0], ["F", 1.63, 0.04, 1.18], ["F", -1.69, -0.05, 1.1], ["F", 0.01, -1.67, 1.15], ["F", -0.08, 1.67, 1.15], ["Ca", -0.05, 0.0, 2.86], ["Ca", 2.85, 0.0, -2.4], ["Ca", -2.77, 0.0, -2.55], ["Ca", -0.05, 2.8, -2.51], ["Ca", -0.05, -2.81, -2.52], ["Ca", -2.74, -2.77, 0.3], ["Ca", -2.74, 2.78, 0.3], ["Ca", 2.8, -2.81, 0.27]], "+4": [["F", 1.21, -1.22, -1.09], ["F", -1.21, 1.21, -1.11], ["F", 1.21, 1.22, -1.09], ["F", -1.2, -1.22, -1.11], ["F", 1.31, 1.05, 1.33], ["F", -1.34, -1.05, 1.31], ["F", -1.06, 1.34, 1.32], ["F", 1.04, -1.34, 1.34], ["Ca", -0.03, 0.0, 2.9], ["Ca", 2.79, -0.01, -2.53], ["Ca", -2.75, 0.0, -2.6], ["Ca", -0.04, 2.76, -2.6], ["Ca", -0.05, -2.77, -2.6], ["Ca", -2.74, -2.74, 0.18], ["Ca", -2.74, 2.76, 0.18], ["Ca", 2.76, 2.74, 0.18]], "+3": [["F", -1.22, -1.25, -1.23], ["F", 1.22, -1.25, 1.23], ["F", 1.23, -1.25, -1.22], ["F", -1.22, 1.25, -1.23], ["F", 1.22, 1.25, 1.23], ["F", 1.23, 1.25, -1.22], ["F", -1.23, 1.25, 1.22], ["F", -1.23, -1.25, 1.22], ["Ca", 2.97, 0.0, 0.01], ["Ca", -0.01, 0.0, 2.97], ["Ca", 0.01, 0.0, -2.97], ["Ca", -2.97, 0.0, -0.01], ["Ca", 0.0, 3.04, 0.0], ["Ca", 0.0, -3.04, 0.0], ["F", 4.05, -1.37, -1.38], ["F", 1.38, 1.38, 4.05]], "+2": [["F", 1.27, -1.27, 1.27], ["F", -1.27, -1.27, -1.28], ["F", -1.27, 1.27, 1.27], ["F", 1.27, -1.27, -1.27], ["F", -1.28, -1.27, 1.27], ["F", 1.27, 1.27, 1.27], ["F", 1.27, 1.27, -1.27], ["F", -1.27, 1.27, -1.28], ["Ca", -0.01, 0.0, 2.93], ["Ca", -2.93, 0.0, -0.01], ["Ca", 2.93, 0.0, 0.01], ["Ca", 0.01, 0.0, -2.93], ["Ca", 0.0, -2.94, 0.0], ["Ca", 0.0, 2.94, 0.0], ["F", -4.07, -1.37, 1.37], ["F", 1.37, 1.38, 4.07]], "+1": [["F", -1.43, 1.47, -0.07], ["F", -1.43, -1.47, -0.07], ["F", 1.43, 1.47, -0.05], ["F", 1.43, -1.47, -0.05], ["Ca", 0.01, 0.0, 2.81], ["Ca", 2.82, 0.0, -1.39], ["Ca", -2.79, 0.0, -1.47], ["Ca", 0.0, -2.84, -1.46], ["Ca", 0.0, 2.83, -1.46], ["F", 1.39, 1.37, -2.7], ["F", 1.39, -1.37, -2.7], ["F", -1.39, 1.4, -2.74], ["F", -1.39, -1.4, -2.74], ["F", -1.52, 1.52, 2.86], ["F", -1.52, -1.52, 2.86], ["F", 1.53, 1.52, 2.88]], "0": [["F", 1.33, 1.23, -1.31], ["F", -1.23, -1.32, -1.33], ["F", 1.32, -1.31, 1.24], ["F", -1.19, -1.49, 1.19], ["F", -1.23, 1.25, -1.41], ["F", 1.4, 1.25, 1.24], ["F", 1.52, -1.52, -1.48], ["Ca", 0.04, 2.86, -0.04], ["Ca", -0.16, -0.03, 2.86], ["Ca", -2.86, -0.03, 0.16], ["Ca", 2.91, -0.1, -0.07], ["Ca", 0.09, -0.11, -2.92], ["Ca", 0.1, -2.94, -0.09], ["F", -2.56, 0.12, 2.55], ["F", -1.35, 3.96, 1.35], ["F", -4.02, 1.3, -1.39]]}}}, "notes": {"on all the methods": ["Charges from +6 to 0 were calculated, in a supercell of 60 atoms whose images lie 10.2 Å apart. There, at one mean-value k-point, away from Γ, VASP relaxed 86 defect structures with PBEsol, and then, with r²SCAN, the best at each charge that the defect held. A relaxation stops, often at its first step in the second functional, once it is predicted to gain under 4 meV more in the first or 8 meV in the second (16 after its first step), and that gain is counted. One that runs out of steps may have up to 50 meV left. The size correction (after Kumagai and Oba) uses a static permittivity of 7.2. Of the structures in PBEsol, 56 began from random places, at charges of +5, +4, +3, +2, +1 and 0, and one of these came to no usable end. Where PBEsol left other forms near the best there, the lowest few were relaxed in r²SCAN too. Last, nine in PBEsol began from the best structure of a nearby charge. That stage, with its finds carried to nearby charges, lowered the first supercell's own state by 0.65 eV at +5 and 0.81 eV at 0. Since the first supercell's size can decide between close structures, two more of them, at a charge of +5, were relaxed in r²SCAN in a larger one too. No clearly lower state came of that. After all that, four more structures were supplied, since other runs of ours suggested a lower state or a further stable charge. At +6, +5 and +4 there were three that we had reached by relaxations, at this charge or others, from a starting structure with the guest in a host atom's place and that atom beside it. At +1 there was one that we had reached by relaxations, at this charge or others, in a further search of spins on some of the structures that this study had found in PBEsol. Each was relaxed in r²SCAN in the first supercell and, if it was sound there, in the larger one, which decides. That lowered r²SCAN's own state by 3.21 eV at +6, 1.54 eV at +5, 0.31 eV at +4 and 0.16 eV at +1. Each form that we had reached so was also tried in PBEsol at any nearby charge where it seemed promising, and only the best were supplied.", "But for what was supplied, only its likeliest places and some random ones were calculated, so a lower one may have been missed.", "A guest that takes a host atom's site, and leaves that atom between the others, can count as this defect too, but the search often misses such forms. The values aren't compared with those of the two as separate defects, which may cost less.", "Only the nearest neighbours are listed, so longer bonds may be left out.", "Every value leaves out spin–orbit coupling, which in r²SCAN hardly changes the host's gap. It is strong in the 5d shell of W, so any level or spin that involves that shell is less sure.", "The host was relaxed with its symmetry kept. On a coarser k-mesh that both codes took, VASP's gap with the supercell's PAW files differs from our DFT code's in HSE06 by −0.006 eV (−0.1%), and in DD-RSH-CAM by −0.030 eV (−0.2%).", "DD-RSH-CAM's share of exact exchange comes from the electronic permittivity in r²SCAN, and wasn't made self-consistent. Fitted to the screening in the random-phase approximation on r²SCAN's bands, its inverse range is 1.51 Å⁻¹.", "The search can still miss a lower structure. In 91 settled defects of a random sample, twelve further random starting structures at each charge that they held lowered the least energy at some Fermi level by over 0.1 eV in 11, in r²SCAN's first supercell. The median of those falls was 0.4 eV (17% of the gap), and the largest 1.9 eV. Counting unstable charges too, 27 of 424 states fell by over 0.1 eV. This record's values include no such further random structures.", "To scale any error here, 0.1 eV is 1.1% of this crystal's gap in HSE06. The tests and other runs of ours that the methods' notes cite mostly used earlier builds of the programs."], "on r²SCAN": ["In r²SCAN the two codes differ on the level (+5/+4) by 0.27 eV, or 3% of the gap.", "In r²SCAN the two codes differ on the level (+4/+3) by 0.21 eV, or 2% of the gap.", "Aligned by the mean electrostatic potential, HSE06's valence-band top lies 1.04 eV below r²SCAN's, and its conduction-band bottom 0.37 eV above r²SCAN's, whose gap is 8.04 eV with the supercell's settings. Unless it is said below, a deep level stays put while those edges move, so its depth changes by that edge's shift.", "With r²SCAN, VASP also relaxed the states that are stable or nearly so in a larger supercell, of 117 atoms whose images lie 12.8 Å apart, and corrected them likewise. That changed their energies by +1.33 eV at +6, +0.95 eV at +5, +0.50 eV at +4, −0.23 eV at +3, −0.12 eV at +2, −0.07 eV at +1 and +0.08 eV at 0. The results include those changes, while the structures and the relaxation that follows a capture are the first cell's. Any other charge takes the change of the nearest one that was repeated. Counting from the valence-band top, the first cell alone gave (+6/+5) at 0.25 eV; (+5/+4) at 2.83 eV; (+4/+3) at 4.32 eV; (+3/+2) at 4.34 eV; (+2/+1) at 6.86 eV; (+1/0) at 7.49 eV. A still larger cell might move (+5/+4), (+4/+3), (+3/+2), (+1/0) and the formation energy by up to as much again, either way.", "At a charge of +4, with two unpaired electrons and 92% of the atoms' spin on one W, it has 8 F at 2.03 to 2.16 Å, and one Ca atom has moved 2.7 Å away from it. At a charge of +3, with one unpaired electron and 91% of the atoms' spin on one W, it has 8 F at 2.13 Å. At a charge of +5, with one unpaired electron and 89% of the atoms' spin on one W, it has 8 F at 1.96 to 2.03 Å, and one Ca atom has moved 2.6 Å away from it. At a charge of +2, it has 8 F at 2.20 Å. At a charge of +1, with three unpaired electrons and 91% of the atoms' spin on one W, it has 4 F at 2.05 Å, and one Ca atom has moved 1.5 Å away from it.", "At a charge of +3 the defect can capture an electron from the conduction-band bottom, which frees 4.99 eV. The atoms then move, by 1.6 amu^½ Å in mass-weighted distance, and give 1.34 eV to phonons, so the emission peaks at 3.65 eV. Of that relaxation, 0.70 eV is the correction for the cell's size, mostly for the ions' polarisation beyond it. The motion and its forces are only those within the cell. By the forces that set off that motion, the phonons' mean energy is 55 meV, and so the Huang–Rhys factor is 24. That makes the band 0.64 eV wide at half its height in the cold, and 0.72 eV at 300 K. The two states' parabolas cross 2.5 eV up, which is the classical barrier to capture without light. Any error in HSE06's gap passes into these energies. Stiff modes rule the phonons' mean energy, so the Huang–Rhys factor is a lower bound. This isn't the light of a transition within W's own d or f shells, which wasn't calculated. In our tests of an earlier version of this method in GaN, emission peaks were 0.15 to 0.9 eV too low, or 4 to 26% of its gap.", "Where W has a partly filled d or f shell, its levels are less sure, since r²SCAN misplaces such a shell. At a charge of +5 the correction for the cell's size is 6.9 eV. It takes the charge as a point, and hasn't been tested here at so high a charge, so what rests on that state is less sure than usual. The study stops at a charge of 0, though the defect may have room for more electrons. So a level may be missing, and the formation energy too high where the Fermi level is high.", "With the Fermi level less than 2.84 eV above the valence-band top its energy is below zero, so it would form until it had pushed the Fermi level back.", "The size correction reaches 10.0 eV in the first supercell, so the energy at a charge of +6, +5, +4, +3 and +2 is less sure. Its structure at a charge of 0 isn't described here, and may differ by bonds that are broken or made. HSE06 often makes so wide a gap too narrow, by a few tenths of an eV or, in the widest, by over 2 eV, so levels may lie further from one edge or both than is given, and one just inside the true gap may be missed. The edges' error also passes into the formation energies of charged states, and of those with a shallow or localised carrier.", "The chemical potentials rest on energies at 0 K in r²SCAN, by our DFT code, of the elements, the host and any competing phases, each relaxed within its symmetry and searched for lower magnetic states in small cells. Those phases were picked from lists of known and predicted crystals by earlier calculations and learned potentials' estimates, so one may have been missed. Unmeasured cells that seem to be only the host with a little of the guest weren't counted.", "At a charge of +5 and +4 it has in effect taken one Ca's site in the first supercell, so the atom without a site is the host's."], "on HSE06": ["Our DFT code then relaxed the perfect cell and eleven of the defect's structures in HSE06, on the same lattice. The perfect cell's atoms hardly moved. The valence-band top is the perfect cell's highest level, moved by HSE06's step from its k-point to the true top, and the gap of 9.4 eV is HSE06's by our DFT code.", "At each structure's end our DFT code searched for a lower electronic state, with the net spin free. The atoms were held in that search, so it can miss a state that is lower only once they have moved. For the states that count it found none more than 0.03 eV lower.", "Last, this hybrid relaxed the defect straight from each supplied structure. At +6, +5, +4 and +1 that gave the state that counts, whose gain on relaxing is from there.", "With r²SCAN, VASP also relaxed the states that are stable or nearly so in a larger supercell, of 117 atoms whose images lie 12.8 Å apart, and corrected them likewise. That changed their energies by +1.33 eV at +6, +0.95 eV at +5, +0.50 eV at +4, −0.23 eV at +3, −0.12 eV at +2, −0.07 eV at +1 and +0.08 eV at 0. HSE06 wasn't run in that cell, and its energies at those charges are given the same changes. A still larger cell might move a level by up to as much again, either way. Any other charge takes the change of the nearest one that was repeated.", "No negative state was found to be stable in the gap.", "Counting from the valence-band top, the study from r²SCAN's energies, in the same gap, has (+5/+4) at 2.38 eV; (+4/+3) at 3.59 eV; (+3/+2) at 4.45 eV; (+2/+1) at 6.91 eV; (+1/0) at 7.64 eV.", "At a charge of +4, with two unpaired electrons and 81% of the atoms' spin on one W, it has 8 F at 2.03 to 2.15 Å, and one Ca atom has moved 2.7 Å away from it. At a charge of +5, with one unpaired electron and 77% of the atoms' spin on one W, it has 8 F at 1.96 to 2.02 Å, and one Ca atom has moved 2.6 Å away from it. At a charge of +3, with one unpaired electron and 78% of the atoms' spin on one W, it has 8 F at 2.12 Å. At a charge of +6, it has 8 F at 1.90 to 1.98 Å, and one Ca atom has moved 2.6 Å away from it. At a charge of +2, it has 8 F at 2.19 Å.", "The defect's own relaxation in HSE06 gained 0.07 eV at +6, 0.04 eV at +5, 0.03 eV at +4, 0.02 eV at +3, 0.01 eV at +2, 0.02 eV at +1 and 0.02 eV at 0.", "Of that relaxation, 0.60 eV is the correction for the cell's size, mostly for the ions' polarisation beyond it. The motion and its forces are only those within the cell. By the forces that set off that motion, the phonons' mean energy is 55 meV, and so the Huang–Rhys factor is 23. That makes the band 0.62 eV wide at half its height in the cold, and 0.70 eV at 300 K. The two states' parabolas cross 2.4 eV up, which is the classical barrier to capture without light. Any error in HSE06's gap passes into these energies. Stiff modes rule the phonons' mean energy, so the Huang–Rhys factor is a lower bound. This isn't the light of a transition within W's own d or f shells, which wasn't calculated. This hybrid's light, as it's calculated here, wasn't checked against measurement.", "Where W has a partly filled d or f shell, its levels are less sure, since its starting structures and spins come mostly from semilocal functionals, and a hybrid too can misplace such a shell. That near the valence-band top, and at so high a charge, (+6/+5) may not lie in the gap at all, given the error of the correction for the cell's size. At a charge of +6 the correction for the cell's size is 8.4 eV. It takes the charge as a point, and hasn't been tested here at so high a charge, so what rests on that state is less sure than usual. The study stops at a charge of 0, though the defect may have room for more electrons. So a level may be missing where the Fermi level is high.", "In the study in r²SCAN, the last hole at a charge of +6 is bound hardly more deeply, if at all, than one that traps itself in the perfect crystal, which gains 1.76 eV with its self-interaction avoided. So it may belong or pass to the host, and that charge may not be stable. HSE06 often makes so wide a gap too narrow, by a few tenths of an eV or, in the widest, by over 2 eV, so levels may lie further from one edge or both than is given, and one just inside the true gap may be missed.", "At a charge of +6, +5 and +4 it has in effect taken one Ca's site in the first supercell, so the atom without a site is the host's."], "on DD-RSH-CAM": ["Our DFT code then relaxed the perfect cell and eleven of the defect's structures in DD-RSH-CAM, on the same lattice. The perfect cell's atoms hardly moved. The valence-band top is the perfect cell's highest level, moved by DD-RSH-CAM's step from its k-point to the true top, and the gap of 13.3 eV is DD-RSH-CAM's by our DFT code. DD-RSH-CAM's share of exact exchange falls from 100% at short range to 46% at long range, which is the inverse of the crystal's electronic permittivity, and is half way between at 0.3 Å.", "At each structure's end our DFT code searched for a lower electronic state, with the net spin free. The atoms were held in that search, so it can miss a state that is lower only once they have moved. For the states that count it found none more than 0.03 eV lower.", "Last, this hybrid relaxed the defect straight from each supplied structure. At +6, +5, +4 and +1 that gave the state that counts, whose gain on relaxing is from there.", "With r²SCAN, VASP also relaxed the states that are stable or nearly so in a larger supercell, of 117 atoms whose images lie 12.8 Å apart, and corrected them likewise. That changed their energies by +1.33 eV at +6, +0.95 eV at +5, +0.50 eV at +4, −0.23 eV at +3, −0.12 eV at +2, −0.07 eV at +1 and +0.08 eV at 0. DD-RSH-CAM wasn't run in that cell, and its energies at those charges are given the same changes. A still larger cell might move a level by up to as much again, either way. Any other charge takes the change of the nearest one that was repeated.", "As the Fermi level rises through the gap, the defect's charge goes from +6 to +5, then +4, then +3, then +2, then +1, then 0. (+6/+5) lies 2.34 eV above the valence-band top and 11.00 eV below the conduction-band bottom. (+5/+4) lies 5.15 eV above the valence-band top and 8.19 eV below the conduction-band bottom. (+4/+3) lies 6.56 eV above the valence-band top and 6.79 eV below the conduction-band bottom. (+3/+2) lies 7.78 eV above the valence-band top and 5.57 eV below the conduction-band bottom. (+2/+1) lies 9.67 eV above the valence-band top and 3.67 eV below the conduction-band bottom. (+1/0) lies 11.42 eV above the valence-band top and 1.92 eV below the conduction-band bottom. No negative state was found to be stable in the gap.", "Counting from the valence-band top, the study from r²SCAN's energies, in HSE06's gap of 9.4 eV, has (+5/+4) at 2.38 eV; (+4/+3) at 3.59 eV; (+3/+2) at 4.45 eV; (+2/+1) at 6.91 eV; (+1/0) at 7.64 eV. That puts (+5/+4) 7.06 eV, (+4/+3) 5.85 eV, (+3/+2) 4.99 eV, (+2/+1) 2.54 eV and (+1/0) 1.81 eV below HSE06's conduction-band bottom.", "At a charge of +4, with two unpaired electrons and 83% of the atoms' spin on one W, it has 8 F at 2.01 to 2.12 Å, and one Ca atom has moved 2.7 Å away from it. At a charge of +5, with one unpaired electron and 79% of the atoms' spin on one W, it has 8 F at 1.93 to 1.99 Å, and one Ca atom has moved 2.6 Å away from it. At a charge of +3, with one unpaired electron and 80% of the atoms' spin on one W, it has 8 F at 2.10 Å. At a charge of +6, it has 8 F at 1.87 to 1.94 Å, and one Ca atom has moved 2.7 Å away from it. At a charge of +2, it has 8 F at 2.18 Å.", "The defect's own relaxation in DD-RSH-CAM gained 0.34 eV at +6, 0.22 eV at +5, 0.13 eV at +4, 0.08 eV at +3, 0.03 eV at +2, 0.05 eV at +1 and 0.07 eV at 0.", "At a charge of +4 the defect can capture an electron from the conduction-band bottom, which frees 6.79 eV. The atoms then rearrange, by 35.9 amu^½ Å in mass-weighted distance, and give 2.37 eV to phonons, so the emission peaks at 4.41 eV. That relaxation includes its change of +0.62 eV from the first supercell to the larger one in r²SCAN, since that cell changed the two charges' energies unequally. An atom moves by 1.5 Å or more, even to the nearest copy of the final structure. Any error in DD-RSH-CAM's gap passes into these energies. So this capture's relaxation may include a step from one well to another, which one pair of parabolas doesn't describe, and no phonon energy, Huang–Rhys factor, barrier or width is given. This isn't the light of a transition within W's own d or f shells, which wasn't calculated. This hybrid's light, as it's calculated here, wasn't checked against measurement. The guest has a host atom's site at a charge of +4 but not at +3, so the zero-phonon line and any relaxation energy include that rearrangement, which a capture may not bring about.", "Where W has a partly filled d or f shell, its levels are less sure, since its starting structures and spins come mostly from semilocal functionals, and a hybrid too can misplace such a shell. At a charge of +6 the correction for the cell's size is 8.6 eV. It takes the charge as a point, and hasn't been tested here at so high a charge, so what rests on that state is less sure than usual. The study stops at a charge of 0, though the defect may have room for more electrons. So a level may be missing where the Fermi level is high.", "In the study in r²SCAN, the last hole at a charge of +6 is bound hardly more deeply, if at all, than one that traps itself in the perfect crystal, which gains 1.76 eV with its self-interaction avoided. So it may belong or pass to the host, and that charge may not be stable. In our tests on seven alkali halides, DD-RSH-CAM's gap was within 0.45 eV of the measured one in five, and 0.8 and 1.3 eV too wide in the two fluorides. So this gap may be too wide, and levels may lie nearer one edge or both than is given.", "At a charge of +6, +5 and +4 it has in effect taken one Ca's site in the first supercell, so the atom without a site is the host's."]}, "run_times": ["HSE06 single point, with a search for lower states, in our DFT code, 2 runs (60 to 61 atoms): 194 to 948 s each on 8 vCPUs (AMD EPYC, Intel Xeon).", "HSE06 relaxation, with a search for lower states, in our DFT code, 8 runs (60 to 61 atoms): 82 to 1,409 s each on 8 vCPUs (AMD EPYC, Intel Xeon).", "HSE06 band edges of the host in our DFT code (3 atoms): 7 s on 16 vCPUs (AMD EPYC).", "DD-RSH-CAM single point, with a search for lower states, in our DFT code (60 atoms): 270 s on 8 vCPUs (AMD EPYC).", "DD-RSH-CAM relaxation, with a search for lower states, in our DFT code, 8 runs (60 to 61 atoms): 139 to 6,517 s each on 8 vCPUs (AMD EPYC, Intel Xeon).", "DD-RSH-CAM band edges of the host in our DFT code (3 atoms): 8 s on 16 vCPUs (AMD EPYC).", "HSE06 relaxation, with a search for lower states, in our DFT code, 4 runs (61 atoms): 16 to 24 s each on one H100.", "DD-RSH-CAM relaxation, with a search for lower states, in our DFT code, 5 runs (61 atoms): 38 to 68 s each on one H100.", "DD-RSH-CAM single point, with a search for lower states, in our DFT code (61 atoms): 32 s on one H100.", "HSE06 single point of a reference in our DFT code (1 atoms): 19 s on 8 vCPUs (AMD EPYC).", "r²SCAN single point, with a search for lower states, in our DFT code, 7 runs (60 to 61 atoms): 30 to 109 s each on 8 vCPUs (AMD EPYC, AMD EPYC 9755, Intel Xeon).", "r²SCAN single point of a reference in our DFT code (1 atoms): 5 s on 8 vCPUs (AMD EPYC).", "G₀W₀ of the host in our DFT code (3 atoms): 6 s on 16 vCPUs (AMD EPYC).", "G₀W₀ of a doped supercell in our DFT code (61 atoms): 111 s on 16 vCPUs (AMD EPYC)."]}